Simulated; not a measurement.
{"formula": "Ba3Mo2O9", "space_group": "R-3c", "property": "lattice thermal conductivity", "of": {"temperature_K": 600}, "method": {"name": "the phonons' Boltzmann equation with three-phonon, four-phonon and isotope scattering, and wave-like tunnelling between branches, on forces from r²SCAN", "program": "The DFT code, phono3py 4.13 and FourPhonon 1.3, with our own scripts for the force constants", "known_error": "In our tests near 300 K, some in PBEsol, crystals that were too anharmonic for this method or had imaginary modes came out at 0.3 to 4 times the measured value."}, "notes": ["The crystal is taken as perfectly ordered, and any mixing of its elements on one kind of site, as in a solid solution, would usually lower the conductivity, and greatly if their masses differ widely.", "An element's sites are numbered in the order in which the structure lists them.", "Wavevectors q are in the reciprocal axes of the conventional cell.", "The remaining notes are on the crystal's structure and ground state.", "In a wide-gap oxide of Ti, V, Nb, Ta, Mo or W, the gap in r²SCAN is typically 0 to 15% below the measured edge of absorption, by our tests."], "caution": "Some of these results are doubtful; see the notes after them.", "structure": {"cell": {"a": 10.131, "c": 13.934}, "sites": [["Ba", "18e", 0.327, 0, 0.25], ["Mo", "12c", 0, 0, 0.1441], ["O", "18e", 0.8537, 0, 0.25], ["O", "36f", 0.0004, 0.161, 0.4102]], "relaxed_in": "r²SCAN", "starting_structure": "a calculated one from the Alexandria database"}, "values": {"conductivity_W_per_m_K": null}, "ground_state": {"method": "r²SCAN", "program": "dft", "energy_above_hull_meV_per_atom": 8, "magnetic_order": "none"}, "notes_on_the_results": {"notes": ["The conductivity isn't settled, since at 600 K the calculated widths of its phonons are on average 16.4% of their frequencies, counting none as over 100%, and we trust this perturbation theory only up to 8%. Without four-phonon scattering, whose calculated rates are unsure once they are so high, the mean width would be 9.2%. The fitted force constants give no imaginary phonon.", "The solution itself came to 0.89 W/(m K), as a mean over directions. That and the figures below may be far off, and count as no values. In our tests, crystals that were too anharmonic mostly came out at 0.4 to 0.9 times their measured conductivities, but CuI at 4 times. The force constants were fitted to the forces in 50 randomly displaced supercells, with Born charges found by perturbation theory with r²SCAN.", "By direction, the solution came to 0.83 W/(m K) in the plane of a and b, and 1.01 along c.", "The heat capacity is 2.62 MJ/(m³ K). In displacements as large as classical thermal motion's, the cubic forces are 23% of the harmonic ones. The strongest bonds set that figure, which says little of a loosely held atom. Over all the modes, most of which carry little heat, the phonons' widths are on average 16.4% of their frequencies, and would be 9.2% without four-phonon scattering. Four-phonon collisions make 36% of the scattering of those that carry the heat.", "Half of the heat is carried by phonons below 42 cm⁻¹, and nine tenths below 337, in a spectrum that reaches 844 and whose widest gap runs from 613 to 726. Half is carried by free paths of over 2.1 nm, in modes that hold 0.95% of the heat capacity. Half is carried by phonons that are faster than 2.3 km/s, and half by those that live longer than 0.90 ps. These medians follow whichever modes still carry the heat, so more scattering can raise them.", "By frequency, in steps of 100 cm⁻¹ from zero, the shares of the heat are 67, 17, 3, 4, 0, 3, 0 and 4%, with 1% above 800. By branch, counted from the lowest at each wavevector, the first 6 carry 19, 25, 13, 0, 1 and 1%, and the other 78 together 41%.", "These are the 8 modes with the largest shares of the heat on this mesh of 225 wavevectors, each with its number of equivalent wavevectors, its frequency, speed and lifetime, and their joint share: branch 2 at q = (1/5, 0, 0), ×6, 21 cm⁻¹, 2.7 km/s, 7.7 ps, 8.9%; branch 3 at q = (1/5, 0, 0), ×6, 38 cm⁻¹, 4.8 km/s, 1.7 ps, 6.1%; branch 1 at q = (1/5, 0, 1/3), ×6, 24 cm⁻¹, 2.4 km/s, 4.5 ps, 3.6%; branch 2 at q = (1/5, 0, 1/3), ×6, 31 cm⁻¹, 2.5 km/s, 3.8 ps, 3.4%; branch 2 at q = (0, 1/5, 1/3), ×6, 31 cm⁻¹, 2.4 km/s, 3.7 ps, 3.2%; branch 1 at q = (0, 1/5, 1/3), ×6, 23 cm⁻¹, 2.4 km/s, 2.8 ps, 2.4%; branch 3 at q = (0, 0, 1/3), ×2, 36 cm⁻¹, 4.0 km/s, 2.4 ps, 2.4%; branch 3 at q = (0, 1/5, 1/3), ×6, 43 cm⁻¹, 3.4 km/s, 1.2 ps, 2.0%. The modes nearest Γ also stand for the longer waves that the mesh misses, so their shares, and those of the lowest frequencies, depend on the mesh. The four-phonon rates are sampled at random, so the lifetime and share of a mode that is scattered mostly that way can be far off.", "It would be 27% higher without four-phonon scattering, the same with one isotope of each element, and the same by relaxation times, which treat every collision as resisting the flow. Tunnelling between modes gives 67% of it, or 0.60 W/(m K), which is left out of the shares of the heat above. Our own correction for the longest sound waves, which phono3py's mesh samples poorly, gives 5% of the conductivity. In grains of 100 nm, whose walls scatter every phonon, it is 0.88 W/(m K), or 99% as much. Of the heat in those grains, tunnelling aside, half is carried below 43 cm⁻¹ and nine tenths below 345, and the lowest three branches carry 54%. With the bulk crystal's tunnelling, the conductivity within such a grain is 0.82 W/(m K) along a, 0.82 along b and 1.00 along c. Tunnelling isn't calculated again for the mean values without four-phonon scattering, with one isotope of each element and in grains, but is held at 0.60 W/(m K).", "By the fitted force constants, the lowest optical mode at Γ is 59 cm⁻¹, moving the atoms mostly perpendicular to c, with 59% of its kinetic energy on Ba, 27% on Mo and 14% on O (10% on O2); and the lowest mode of the waves that double the cell, at q = (0, 1/2, 1), is 30 cm⁻¹, moving the atoms mostly along c, with 38% of its kinetic energy on Mo, 37% on Ba and 25% on O (16% on O2). Under 40 cm⁻¹ the fit can be off by tens of cm⁻¹, and can hide a weak instability.", "At 600 K its phonons are strongly damped. Heat then also shifts their frequencies, which is left out, and can change the value by a third or more.", "A separate calculation of its harmonic spectrum, by frozen waves, found no imaginary mode at its own wavevectors."]}, "run_times": {"this_property": ["Drawing of randomly displaced supercells: 3 s on 4 vCPUs (AMD EPYC).", "r²SCAN single point, 54 runs: from 11 s (84 atoms, 4 k-points) to 33 s (140 atoms, 4 k-points) on 16 vCPUs (AMD EPYC), summing to 19 min.", "r²SCAN DFPT permittivity and Born charges with their ground state (28 atoms, 3×3×3 k-mesh, further k-points of its own for the field's response): 20 s on 16 vCPUs (AMD EPYC).", "phono3py and FourPhonon, phonon Boltzmann transport with three-phonon scattering and randomly sampled four-phonon processes, after a fit of force constants to given forces (28 atoms, 225 three-phonon q-points): 4.7 min on 16 vCPUs (AMD EPYC).", "Together these used 6.4 vCPU-hours."]}}